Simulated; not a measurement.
{"formula": "InSb2Se4Br", "space_group": "C2/m", "property": "relaxed structure and ground state", "method": {"name": "HSEsol", "program": "dft", "in_general": "The crystal is relaxed with density functional theory in a plane-wave PAW code, using HSEsol, a hybrid of PBEsol with a quarter of exact exchange at short range, with spin. DFT starts from a learned potential's guess (PET-MAD or PET-OMat) where that lies near the starting structure, and from the starting structure too where the guess goes far. A few collinear magnetic orders are tried wherever a moment survives, and the relaxation keeps the starting symmetry unless such an order lowers it. All this is at 0 K, for perfectly ordered crystals, without zero-point energy, spin–orbit coupling, a Hubbard U or long-range dispersion forces. Here r²SCAN relaxes each crystal first and searches its magnetic orders. HSEsol then relaxes it again on a coarser k-mesh, and its energy is corrected to the usual mesh by the change that r²SCAN shows between the two. In HSE06, where we tested it, that leaves an error of about 2 meV per atom in an insulator, and up to 20 in a metal. Where both functionals give a crystal no moments and a gap of over 0.15 eV, and r²SCAN shows that the coarser mesh displaces its structure, that is corrected in the same way.", "caveats": ["HSEsol keeps HSE06's screening length, which HSE06's authors chose partly by its agreement with 13 solids' measured band gaps, and this crystal may have been among them."]}, "structure": {"cell": {"a": 20.863, "b": 3.974, "c": 12.003, "beta": 119.3}, "sites": [["In", "4i", 0.1634, 0, 0.437], ["Sb", "4i", 0.205, 0, 0.0946], ["Sb", "4i", 0.4522, 0, 0.2214], ["Se", "4i", 0.0366, 0, 0.2131], ["Se", "4i", 0.1787, 0, 0.8604], ["Se", "4i", 0.2876, 0, 0.6559], ["Se", "4i", 0.3997, 0, 0.9754], ["Br", "4i", 0.3952, 0, 0.4713]], "relaxed_in": "HSEsol", "starting_structure": "a measured one from the Crystallography Open Database", "before_relaxation": {"space_group": "C2/m", "cell": {"a": 20.772, "b": 4.002, "c": 11.939, "beta": 118.14}, "sites": [["In", "4i", 0.1627, 0, 0.44], ["Sb", "4i", 0.2023, 0, 0.092], ["Sb", "4i", 0.4529, 0, 0.2226], ["Se", "4i", 0.0384, 0, 0.2147], ["Se", "4i", 0.1798, 0, 0.859], ["Se", "4i", 0.2879, 0, 0.6554], ["Se", "4i", 0.4028, 0, 0.9772], ["Br", "4i", 0.3956, 0, 0.4654]]}}, "values": {"volume_Å3_per_atom": 27.12, "density_g_per_cm3": 5.77, "formation_energy_eV_per_atom": -0.479, "band_gap_eV": 1.56, "least_direct_gap_eV": 1.65, "magnetic_order": "none"}, "measured": ["Measured at an unlisted temperature: a = 20.772 Å, b = 4.002 Å, c = 11.939 Å and β = 118.14° (Wang and Hwu, Chemistry of Materials, 2007; COD 4001461). The relaxed volume is 0.8% smaller. In the measured cell, the relaxed fractional coordinates put every atom within 0.08 Å of its measured place."], "notes_on_the_results": {"notes": ["Relaxed InSb₂Se₄Br: space group C2/m, 16 atoms in the primitive cell, 27.12 Å³ per atom, 5.77 g/cm³", "Neighbours: In has 4 Se (1 at 2.64, 1 at 2.70 and 2 at 2.71 Å) and 2 Br at 2.82 Å [InSe₄Br₂ octahedron, angles 88 to 94°]. Sb1 has 5 Se (1 at 2.59, 2 at 2.76 and 2 at 2.97 Å) [2 more Se at 3.53 Å]. Sb2 has 5 Se (1 at 2.60, 2 at 2.69 and 2 at 3.12 Å). Se1 has 2 Sb at 2.69 Å and 1 In at 2.70 Å. Se2 has 5 Sb (1 at 2.59, 2 at 2.97 and 2 at 3.12 Å). Se3 has 3 In (1 at 2.64 and 2 at 2.71 Å). Se4 has 3 Sb (1 at 2.60 and 2 at 2.76 Å). Br has 2 In at 2.82 Å (89° apart). The shortest In–In distance is 3.73 Å and Sb–Sb 3.97 Å.", "The strongest bonds, judged by their lengths, form layers, and the shortest contact between those is Se–Se at 3.38 Å.", "Formation energy: −0.479 eV per atom, from tetragonal In (space group I4/mmm), rhombohedral Sb (space group R-3m), trigonal Se (space group P3_121) and solid Br₂ (space group Cmce).", "Magnetism: no moments.", "r²SCAN had relaxed the crystal to 28.83 Å³ per atom.", "Band gap (HSEsol): 1.56 eV, indirect, from a point near k = (0.49, 0, 0.02) to a point near k = (0.6, 0, −0.52). At their nearest, the two edges' k-points lie 0.29 Å⁻¹ apart. The least direct gap is 1.65 eV, at a point near k = (0.49, 0, 0.02). On this structure r²SCAN's gap is 1.32 eV, and its least direct gap is 1.40 eV. Here k is in the reciprocal axes of the conventional cell."]}, "run_times": {"this_calculation": ["r²SCAN single point, 2 runs (16 atoms): 10 s (15 k-points) and 49 s (24 k-points, spin-polarised) on 4 vCPUs (Intel Xeon).", "r²SCAN single point (16 atoms, 120 k-points): 17 s on 16 vCPUs (Intel Xeon).", "r²SCAN relaxation, 2 runs (16 atoms): 13 s (81 k-points, 6 steps) and 18 s (24 k-points, 10 steps) on 16 vCPUs (AMD EPYC).", "HSEsol relaxation (16 atoms, 15 k-points, 10 steps): 12 min on 16 vCPUs (AMD EPYC).", "r²SCAN single point with band energies, 2 runs (16 atoms, 24 k-points): 14 s (bands at 33 k-points) and 20 s (bands at 64 k-points) on 16 vCPUs (Intel Xeon).", "r²SCAN single point with band energies (16 atoms, 24 k-points, bands at 11 k-points): 21 s on 4 vCPUs (Intel Xeon).", "HSEsol single point with band energies (16 atoms, 48 k-points, bands at 5 k-points): 76 min on 32 vCPUs (Intel Xeon).", "Together these used 44 vCPU-hours."]}}